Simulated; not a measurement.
{"formula": "MnRhPdIn", "space_group": "I-4m2", "property": "Bader charges", "method": {"name": "r²SCAN, with Bader's analysis of the density", "program": "our DFT code", "known_error": "In our tests on over 100 crystals, our DFT code's and VASP's mean charges of an element differed by 0.01 e in the median, and by about 0.3 e at most, in perchlorates, where our DFT code's match a calculation with all the electrons."}, "notes": ["A Bader charge is not an oxidation state: in a salt it's usually smaller, and in an alloy it also counts how the atoms share the space.", "Our own script averages the atoms' charges, and gives any maximum of the density on a bond between two like atoms of a non-metal or metalloid to those atoms.", "Electrons between the atoms, as in an electride, count as an atom's unless the density has a maximum there.", "The remaining notes are on the crystal's structure and ground state.", "r²SCAN can give a metal moments that are too large, or that the real one lacks, and can choose the wrong order."], "caution": "The crystal's structure or ground state is in some doubt; see the notes after the results.", "values": {"mean_charges_e": {"Mn": 0.84, "Rh": -0.78, "Pd": -0.66, "In": 0.6}, "mean_basin_volumes_Å3": {"Mn": 11.4, "Rh": 18.4, "Pd": 17.7, "In": 15.1}}, "structure": {"cell": {"a": 4.258, "c": 6.901}, "sites": [["Mn", "2a", 0, 0, 0], ["Rh", "2c", 0, 0.5, 0.25], ["Pd", "2d", 0, 0.5, 0.75], ["In", "2b", 0, 0, 0.5]], "relaxed_in": "r²SCAN", "starting_structure": "a calculated one from the Alexandria database"}, "ground_state": {"method": "r²SCAN", "program": "our DFT code", "energy_above_hull_meV_per_atom": 0, "magnetic_order": "antiferromagnetic"}, "notes_on_the_results": {"notes": ["The remaining notes are on the crystal's structure and ground state.", "The crystal's relaxation began in space group F-43m with 4 atoms in the primitive cell, and didn't keep that symmetry.", "Against the structure on which the magnetic orders were first compared, the lowest one's relaxation strains the crystal by up to 9.0%."]}, "run_times": {"this_property": ["Our DFT code, r²SCAN single point with Bader charges (8 atoms, 1,728 k-points, spin-polarised): 42 s on 16 vCPUs (AMD EPYC)."]}}